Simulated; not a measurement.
{"series": "Ni in place of Si at the dislocations of 3C-SiC", "what_changes": "the dislocation", "about": "These values are gathered from the members' own records, and the series may have further members that aren't given here. A pair of members is compared in the methods that have both. The methods disagree on it if two put it in opposite orders, each by more than any stated margin, and it's otherwise too close to tell if one is within that margin. Signs are counted likewise. A percentage is null where the mean size is within the margin. Agreement between methods doesn't show that they're right.", "quantities": [{"quantity": "the binding energy at the best place found, with the Fermi level at mid-gap unless a note says otherwise, in eV (positive for attraction)", "methods_and_checks": ["Plane-wave PAW DFT, on periodic arrays of dislocations 1 to 4 nm apart. r²SCAN relaxed the structures, and the other methods are single points. This kind of calculation missed its small check against measurements. In Si, r²SCAN binds neutral O 44% and neutral B 90% more strongly than measured, and neutral Au 53% more weakly, though measurements average over sites. A weaker check of sites, mostly against images of nitride alloys, passed with 9 of 10: in eight cases in GaN, AlN and diamond (four from one experiment) r²SCAN puts the solute on the observed side of the core, as its size alone would, and in GaN it picks the dislocation that gathers more Al, but not the one that gathers more Mg. Binding energies in other hosts, and the charge levels, are unchecked."], "members": [{"member": "90° Shockley partial (C core; double period)", "note": "Its charge is 0 at the core and −1 in the perfect crystal.", "r²SCAN": 1.4, "HSE06": 1.31, "dielectric-dependent r²SCAN hybrid": 1.24}, {"member": "90° Shockley partial (Si core; double period)", "note": "Its charge is 0 at the core and −1 in the perfect crystal.", "r²SCAN": 2.49, "HSE06": 2.4, "dielectric-dependent r²SCAN hybrid": 2.28}, {"member": "30° Shockley partial (C core)", "note": "Its charge is 0 at the core and −1 in the perfect crystal.", "r²SCAN": 1.44, "HSE06": 1.33, "dielectric-dependent r²SCAN hybrid": 1.19}, {"member": "30° Shockley partial (Si core)", "note": "Its charge is 0 at the core and −1 in the perfect crystal.", "r²SCAN": 2.15, "HSE06": 2.11, "dielectric-dependent r²SCAN hybrid": 1.97}, {"member": "Lomer edge dislocation (C core)", "note": "Its charge is −1 at the core and −1 in the perfect crystal. Its record lists doubts.", "r²SCAN": 1.03, "HSE06": 1.1, "dielectric-dependent r²SCAN hybrid": 1.13}, {"member": "Lomer edge dislocation (Si core)", "note": "Its charge is 0 at the core and −1 in the perfect crystal. Its record lists doubts.", "r²SCAN": 1.09, "HSE06": 1.05, "dielectric-dependent r²SCAN hybrid": 0.94}, {"member": "perfect screw dislocation (glide set)", "note": "Its charge is 0 at the core and −1 in the perfect crystal.", "r²SCAN": 2.0, "HSE06": 1.86, "dielectric-dependent r²SCAN hybrid": 1.72}], "agreement": {"margin": 0.03, "all methods": {"on_each_member's_sign": {"agree": 7, "disagree": 0}, "on_each_pair's_order": {"agree": 19, "disagree": 2}}, "HSE06 against r²SCAN": {"on_each_member's_sign": {"agree": 7, "disagree": 0}, "on_each_pair's_order": {"agree": 19, "disagree": 1, "too_close_to_tell": 1}, "mean_difference": -0.0629, "mean_absolute_difference_as_percent_of_the_mean_size": 5.0, "mean_absolute_difference_in_changes_between_members_as_percent_of_their_mean_size": 11.5}, "dielectric-dependent r²SCAN hybrid against r²SCAN": {"on_each_member's_sign": {"agree": 7, "disagree": 0}, "on_each_pair's_order": {"agree": 19, "disagree": 2}, "mean_difference": -0.161, "mean_absolute_difference_as_percent_of_the_mean_size": 11.5, "mean_absolute_difference_in_changes_between_members_as_percent_of_their_mean_size": 19.6}}}]}